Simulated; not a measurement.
{"defect": "interstitial H", "place": "5.5 Å into the In₀.₅Ga₀.₅As from interface 2, the lower cation-terminated (001) face of In₀.₅Ga₀.₅As under Al₂O₃", "stack": "Al₂O₃ on cation-terminated In₀.₅Ga₀.₅As(001)", "series": ["interstitial H in a stack of Al₂O₃ on cation-terminated In₀.₅Ga₀.₅As(001), by its depth at interface 2, the lower cation-terminated (001) face of In₀.₅Ga₀.₅As under Al₂O₃"], "model": "The clean cell has 262 atoms and is 11.8 × 11.7 Å in the plane. It repeats 19 Å of In₀.₅Ga₀.₅As and 13 Å of amorphous Al₂O₃, with no vacuum. The cell is a periodic stack of 19 Å of In₀.₅Ga₀.₅As(001), at its own r²SCAN lattice in the plane, and 13 Å of amorphous Al₂O₃, of about 3.2 g/cm³. The alloy is ordered, with In and Ga in alternate planes that are normal to the interface. The channel's two faces have 19 In–O, 14 Ga–O and 2 Ga–H bonds. The film has just enough oxygen to close every shell. The learned potentials NEP89 and PET-MAD melted the film and cooled it over about 140 ps, with restraints that kept the faces' chosen bonds, the layers and a small dipole, and kept it from crystallising. It was chosen from several such quenches for a clean gap and a weak field in the channel, in r²SCAN. r²SCAN made and undid 12 defects in it, to let it settle, and relaxed its atoms and its period. A real interface has many local structures, and this is only one model. The disorder of so small a cell leaves a built-in field of about 0.5 V/nm in the film, in HSE06, which shifts its levels with depth.", "method": "Plane-wave PAW DFT in our DFT code, with waves that fade out about a cutoff of 510 eV and end at 561, the one k-point (¼, ¼, ¼) and 0.01 eV of Gaussian smearing. The meta-GGA r²SCAN and the screened hybrid HSE06 each relaxed all the atoms, at a fixed lattice. The learned potential PET-MAD, which knows no charge, relaxed 70 starts near this site and proposed 30 forms. Rough neutral single points, and then the relaxed states' orbitals, suggested which charges could be stable with the Fermi level between about -0.2 and 1.2 eV on HSE06's scale below. No charge past ±4 was tried, nor past ±2 in a cell that differs from the clean one only by an O atom or an added H. r²SCAN relaxed the likeliest forms, and some that were built by rule, with the charge +1, 0 or −1. In each charge that it held, it also relaxed any new form among the lowest two that another learned potential found from those forms and 32 or more distortions. That search had two rounds, whose starts and forms are counted together, repeats included. The second had more and other distortions, and handed up to twice as many forms to r²SCAN. HSE06 relaxed the lowest of them and further starts, with the charge +1, 0 or −1. Each charge's lowest state was then solved again, in every functional, with a free spin and a search for lower electronic states. A charge counts only if it stays at the defect. Its periodic images are removed by this study's own solution of Komsa and Pasquarello's model, with a Gaussian charge and a fitted dipole between layers of calculated permittivity, lined up at the far atoms. As a check, HSE06 relaxed each state again in a cell of twice the area, without that search. A layer's band edges are calculated apart, in the same functional on a k-mesh, and lined up by the potential at its inner atoms. They are the bulk material's, and lack a thin layer's confinement, though a monolayer's are those of the lone sheet. A crystal's have r²SCAN's shift from spin–orbit coupling, which nothing else has, and a glass's lie in the tails of its bands. No energy has vibrations or temperature.", "known_errors": "Against 10 measured levels of dangling bonds at Si and SiC under SiO₂, HSE06 was 0.58 eV off on average (28% of the gap). That failed our check, as it did no better between like cases than predicting no change. On Si its +1/0 levels were on average 0.31 eV too low (28%), and its 0/−1 levels 0.13 eV too high (12%). On SiC those of a C adatom over a second-layer C, which may not be the measured centre, were 2.01 eV too high (62%). Against 46 measured levels of main-group defects in bulk crystals, placed in the middle of such stacks' channels, HSE06 gave a value for 43, and was 0.13 eV off on average (7% of the gap). That missed our marks, but beat predicting no change between like cases. Against 24 measured levels of transition metals placed likewise, HSE06 was 0.18 eV off on average (13% of the gap). That passed our check. Against 9 measured levels in insulators, which are less surely assigned, HSE06 gave a value for 7, and was 0.54 eV off on average (8% of the insulator's calculated gap), mostly too low. That missed our marks, but beat predicting no change between like cases. Against 36 measured valence offsets at insulators, HSE06 was 0.73 eV off on average (36% of their size), mostly too low. That missed our marks, but beat predicting no change between like cases. HSE06's isotropic hyperfine couplings were a median of 22% from 9 measured ones. That missed our marks, but beat predicting no change between like cases. This stack's HSE06 barrier for holes from In₀.₅Ga₀.₅As into amorphous Al₂O₃, as a mean over its interfaces, is 0.50 eV (19%) under one laboratory's measurement. This stack's HSE06 barrier for electrons from the valence edge of In₀.₅Ga₀.₅As into amorphous Al₂O₃, as a mean over its interfaces, is 0.08 eV (2%) under the median of 2 laboratories' measurements. A 4×4 k-mesh moved r²SCAN's formation energies of seven defects by up to 0.03 eV (about 1%) in a stack on Si that is 12 Å wide, and a Si vacancy's by 0.18 eV (about 5%) in one of 11 Å. The search for forms had one round unless the method says two, and it can miss a lower one, above all in a glass. After one round, a harder search put some charge over 0.1 eV lower in r²SCAN in 18 of 70 random defects, by 0.55 eV on average (19% of those formation energies) and up to 1.3. After two, a third round did so in 8 of 50 others, by 0.47 eV on average (23% of those formation energies) and up to 1.0. A state with fewer than two unpaired electrons had our DFT code's light search for lower electronic states, and its standard one lowered none of 180 such states. In 139 defects, VASP's r²SCAN levels on the same structures differed by 0.02 eV on average (0.8% of the first layer's HSE06 gap).", "notes": ["In charge +1 it lies 3.1 Å into the In₀.₅Ga₀.₅As from interface 2, the lower cation-terminated (001) face of In₀.₅Ga₀.₅As under Al₂O₃.", "At a level outside the gap of In₀.₅Ga₀.₅As, one of the two charges would in time give its carrier to those bands. It stays at the defect here, since this thin cell's gap is wider or its own atoms hold it."], "conventions": "Edges, levels and orbitals count from each functional's own valence edge of In₀.₅Ga₀.₅As, where that layer comes nearest to the defect. A formation energy has the Fermi level there, and exchanges atoms with H₂ molecules. Atoms keep their numbers in the clean stack. The near atoms' places count from the defect's centre, with z across the layers. Each is at its periodic image nearest that, so a bond may cross the cell's edge. An IAO charge is an atom's charge in our DFT code's intrinsic atomic orbitals. A distortion includes any shift of whole layers against each other, which so small a cell can exaggerate.", "band_edges_eV": {"HSE06": {"In₀.₅Ga₀.₅As": {"valence": 0.0, "conduction": 0.52}, "amorphous Al₂O₃": {"valence": -1.9, "conduction": 3.54}}, "HISS": {"In₀.₅Ga₀.₅As": {"valence": 0.0, "conduction": 0.84}, "amorphous Al₂O₃": {"valence": -2.38, "conduction": 4.13}}, "TASK": {"In₀.₅Ga₀.₅As": {"valence": 0.0, "conduction": 0.83}, "amorphous Al₂O₃": {"valence": -1.42, "conduction": 4.7}}, "r²SCAN": {"In₀.₅Ga₀.₅As": {"valence": 0.0, "conduction": 0.19}, "amorphous Al₂O₃": {"valence": -1.29, "conduction": 3.08}}, "G₀W₀ from HSE06, in the bulk crystal, on HSE06's scale, with no like correction to the defect's levels": {"known_error": "G₀W₀'s edges aren't shown to be better than the hybrids'. It has no vertex terms or vibrations, its gap of Si is 1.41 eV, or 26% over the 1.12 measured at room temperature, and a start from r²SCAN made seven crystals' gaps 6 to 15% narrower.", "In₀.₅Ga₀.₅As": {"valence": -0.53, "conduction": 0.14}}}, "lowest held charges as the Fermi level rises through the gap of In₀.₅Ga₀.₅As": {"HSE06": ["+1"], "HISS": ["+1"], "TASK": ["+1", "−1"], "r²SCAN": ["+1"]}, "charge_transition_levels": [{"charges": "+1/0", "eV": {"HSE06": 1.28, "HISS": 1.42, "TASK": 1.31, "r²SCAN": 0.98}, "against In₀.₅Ga₀.₅As": {"over the conduction edge": ["HSE06", "HISS", "TASK", "r²SCAN"]}, "in_HSE06": {"both_charges_can_be_the_lowest": false, "mass_weighted_distortion_angstrom_root_u": 10.4, "note": "The two charges differ in their bonds, so the distortion and any relaxation energy include that rebonding, which may have a barrier.", "from the edges of In₀.₅Ga₀.₅As, eV": {"over_valence": 1.28, "under_conduction": -0.76}, "from the edges of amorphous Al₂O₃, eV": {"over_valence": 3.18, "under_conduction": 2.26}, "at the fixed atoms of charge 0": {"vertical_level_eV": 0.7, "relaxation_energy_eV": 0.58}, "eV in a cell of twice the area": 1.33}}, {"charges": "+1/−1", "eV": {"HSE06": 0.83, "HISS": 1.01, "TASK": 0.74, "r²SCAN": 0.6}, "against In₀.₅Ga₀.₅As": {"over the conduction edge": ["HSE06", "HISS", "r²SCAN"], "in the gap": ["TASK"]}, "in_HSE06": {"both_charges_can_be_the_lowest": true, "mass_weighted_distortion_angstrom_root_u": 11.4, "note": "The two charges differ in their bonds, so the distortion and any relaxation energy include that rebonding, which may have a barrier.", "from the edges of In₀.₅Ga₀.₅As, eV": {"over_valence": 0.83, "under_conduction": -0.31}, "from the edges of amorphous Al₂O₃, eV": {"over_valence": 2.73, "under_conduction": 2.71}, "eV in a cell of twice the area": 0.84}}, {"charges": "0/−1", "eV": {"HSE06": 0.38, "HISS": 0.6, "TASK": 0.18, "r²SCAN": 0.22}, "against In₀.₅Ga₀.₅As": {"in the gap": ["HSE06", "HISS", "TASK"], "over the conduction edge": ["r²SCAN"]}, "in_HSE06": {"both_charges_can_be_the_lowest": false, "mass_weighted_distortion_angstrom_root_u": 10.5, "note": "The two charges differ in their bonds, so the distortion and any relaxation energy include that rebonding, which may have a barrier.", "from the edges of In₀.₅Ga₀.₅As, eV": {"over_valence": 0.38, "under_conduction": 0.14}, "from the edges of amorphous Al₂O₃, eV": {"over_valence": 2.28, "under_conduction": 3.16}, "eV in a cell of twice the area": 0.34}}], "U = E(q+1) + E(q−1) − 2E(q), in eV, by q": {"0": {"HSE06": -0.9, "HISS": -0.81, "TASK": -1.12, "r²SCAN": -0.77}}, "charge_states": [{"charge": "+1", "formation_energy_eV": {"HSE06": 0.44, "HISS": 0.32, "r²SCAN": 0.63}, "in_HSE06": {"net_spin_moment_mu_B": 0, "atoms": [{"atom": "H263", "bonds_angstrom": {"As16": 1.538, "In19": 2.108}, "bond_angles_degrees": [131.0], "iao_charge": -0.03}, {"atom": "As16", "bonds_angstrom": {"H263": 1.538, "Ga22": 2.448, "Ga8": 2.475, "In1": 2.812}, "bond_angles_degrees": [93.2, 94.3, 102.8, 116.4, 119.8, 128.9], "iao_charge": -0.03, "iao_charge_in_the_clean_stack": -0.22}, {"atom": "In19", "bonds_angstrom": {"H263": 2.108, "As32": 2.572, "As11": 2.589, "As27": 2.597}, "bond_angles_degrees": [75.3, 106.5, 115.6, 116.1, 116.2, 119.6], "iao_charge": 0.36, "iao_charge_in_the_clean_stack": 0.24}], "new_bonds_angstrom": {"As16–H263": 1.54, "In19–H263": 2.11}, "broken_bonds_angstrom": {"As16–In19": 3.33}, "largest_move_of_a_host_atom_angstrom": {"within 5 Å": 0.47, "beyond": 0.09}, "included_correction_for_periodic_images_eV": 0.05, "near_atoms_angstrom": {"As31": [-0.64, 0.66, -0.68], "Ga40": [0.68, -0.79, 0.86], "As32": [1.98, -2.37, -0.6], "In23": [-2.27, -0.94, -1.99], "As48": [2.04, 0.65, 2.33], "Ga22": [0.64, 2.3, -2.08], "In37": [-2.24, 2.09, 0.85], "As47": [-0.69, -2.26, 2.31], "H263": [3.12, 0.71, -2.44], "As30": [2.03, 3.68, -0.6], "In33": [3.59, 2.15, 0.87], "As16": [2.13, 1.04, -3.57], "As45": [-0.69, 3.57, 2.35], "As15": [-0.79, -2.48, -3.54], "Ga54": [0.69, 2.11, 3.82], "Ga24": [0.6, -3.87, -2.07], "In19": [3.9, -1.14, -1.79], "Ga8": [0.64, -0.72, -4.47], "As27": [5.27, 0.65, -0.5], "As11": [5.19, -2.5, -3.58], "In1": [4.12, 2.01, -5.31]}}, "change of HSE06's formation energy in a cell of twice the area, eV": 0.02, "higher_forms_without_the_electronic_search": {"HSE06": [{"eV_higher": 0.09, "net_spin_moment_mu_B": 0, "new_bonds_angstrom": {"As16–H263": 1.54, "Ga22–H263": 1.95}, "broken_bonds_angstrom": {"As16–Ga22": 3.21}}, {"eV_higher": 0.17, "net_spin_moment_mu_B": 0, "new_bonds_angstrom": {"As31–H263": 1.53}, "broken_bonds_angstrom": {"As31–Ga40": 3.5}}], "r²SCAN": [{"eV_higher": 0.1, "net_spin_moment_mu_B": 0, "new_bonds_angstrom": {"As16–H263": 1.54, "Ga22–H263": 1.92}, "broken_bonds_angstrom": {"As16–Ga22": 3.22}}, {"eV_higher": 0.16, "net_spin_moment_mu_B": 0, "new_bonds_angstrom": {"As31–H263": 1.54}, "broken_bonds_angstrom": {"Ga22–As31": 3.53}}, {"eV_higher": 0.25, "net_spin_moment_mu_B": 0, "new_bonds_angstrom": {"In19–H263": 2.07, "As32–H263": 1.54}, "broken_bonds_angstrom": {"In19–As32": 3.41}}]}}, {"charge": "0", "formation_energy_eV": {"HSE06": 1.72, "HISS": 1.74, "r²SCAN": 1.62}, "in_HSE06": {"net_spin_moment_mu_B": 1, "atoms": [{"atom": "H263", "bonds_angstrom": {"As31": 1.692, "Ga40": 1.721}, "bond_angles_degrees": [177.0], "iao_charge": -0.06}, {"atom": "As31", "bonds_angstrom": {"H263": 1.692, "Ga22": 2.466, "In37": 2.606, "In23": 2.629}, "bond_angles_degrees": [96.5, 96.6, 104.6, 110.1, 116.7, 125.1], "iao_charge": -0.1, "iao_charge_in_the_clean_stack": -0.17}, {"atom": "Ga40", "bonds_angstrom": {"H263": 1.721, "As47": 2.444, "As32": 2.466, "As48": 2.482}, "bond_angles_degrees": [99.2, 99.5, 112.0, 112.8, 113.6, 117.8], "iao_charge": 0.08, "iao_charge_in_the_clean_stack": 0.11}], "new_bonds_angstrom": {"As31–H263": 1.69, "Ga40–H263": 1.72}, "broken_bonds_angstrom": {"As31–Ga40": 3.41}, "largest_move_of_a_host_atom_angstrom": {"within 5 Å": 0.56, "beyond": 0.14}, "hirshfeld_spins": {"As31": 0.3, "Ga40": 0.2, "H263": 0.05}, "hyperfine_couplings_MHz": [{"atom": "Ga40", "isotope": "Ga-69", "isotropic": 1309.6, "principal_values": [1250.1, 1250.6, 1428.0]}, {"atom": "As31", "isotope": "As-75", "isotropic": 394.3, "principal_values": [285.6, 289.3, 607.8]}, {"atom": "As32", "isotope": "As-75", "isotropic": 125.8, "principal_values": [115.0, 119.0, 143.4]}, {"atom": "As48", "isotope": "As-75", "isotropic": 85.2, "principal_values": [74.3, 75.9, 105.6]}], "localised_orbitals": [{"eV": 0.78, "spin": "up", "filling": 1.0, "share_on_the_near_atoms": 0.69, "largest_shares": {"As31": 0.24, "H263": 0.15, "Ga40": 0.12, "As32": 0.04}}], "included_correction_for_periodic_images_eV": 0.0, "near_atoms_angstrom": {"H263": [0.0, 0.0, 0.0], "As31": [-0.91, 0.99, -1.03], "Ga40": [0.85, -1.06, 1.06], "As32": [2.09, -2.39, -0.61], "As48": [2.11, 0.62, 2.37], "In37": [-2.28, 2.18, 0.84], "In23": [-2.33, -0.93, -2.11], "Ga22": [0.77, 2.35, -2.22], "As47": [-0.67, -2.39, 2.43], "As16": [2.29, 0.89, -3.43], "In19": [3.66, -0.77, -1.96], "As30": [2.07, 3.69, -0.6], "In33": [3.63, 2.14, 0.86], "As45": [-0.64, 3.55, 2.35], "As15": [-0.72, -2.43, -3.54], "Ga24": [0.64, -3.84, -2.05], "Ga54": [0.73, 2.08, 3.82]}}, "change of HSE06's formation energy in a cell of twice the area, eV": 0.06, "higher_forms_without_the_electronic_search": {"HSE06": [{"eV_higher": 0.1, "net_spin_moment_mu_B": 1, "new_bonds_angstrom": {"As31–H263": 1.58}}], "r²SCAN": [{"eV_higher": 0.16, "net_spin_moment_mu_B": 1, "new_bonds_angstrom": {"As31–H263": 1.58}}, {"eV_higher": 0.43, "net_spin_moment_mu_B": 1, "new_bonds_angstrom": {"In33–H263": 2.08}}]}}, {"charge": "−1", "formation_energy_eV": {"HSE06": 2.11, "HISS": 2.34, "r²SCAN": 1.83}, "in_HSE06": {"net_spin_moment_mu_B": 0, "atoms": [{"atom": "H263", "bonds_angstrom": {"Ga40": 1.67}, "iao_charge": -0.19}, {"atom": "Ga40", "bonds_angstrom": {"H263": 1.67, "As32": 2.447, "As47": 2.483, "As31": 2.49}, "bond_angles_degrees": [87.2, 87.6, 90.4, 116.9, 117.5, 125.4], "iao_charge": 0.1, "iao_charge_in_the_clean_stack": 0.11}, {"atom": "As48", "bonds_angstrom": {"Ga54": 2.452, "In51": 2.598, "In33": 2.607}, "bond_angles_degrees": [99.4, 102.6, 103.0], "iao_charge": -0.23, "iao_charge_in_the_clean_stack": -0.17}], "new_bonds_angstrom": {"Ga40–H263": 1.67}, "broken_bonds_angstrom": {"Ga40–As48": 3.02}, "largest_move_of_a_host_atom_angstrom": {"within 5 Å": 0.76, "beyond": 0.13}, "included_correction_for_periodic_images_eV": 0.04, "near_atoms_angstrom": {"As31": [-0.63, 0.77, -0.74], "Ga40": [0.28, -1.25, 0.39], "H263": [-0.82, -2.14, -0.5], "As48": [1.9, 0.55, 2.2], "In23": [-2.21, -0.95, -1.97], "In37": [-2.19, 2.14, 0.84], "Ga22": [0.79, 2.29, -2.09], "As32": [2.14, -2.4, -0.7], "As47": [-0.68, -2.31, 2.43], "As16": [2.3, 0.9, -3.42], "In33": [3.56, 2.11, 0.95], "In19": [3.71, -0.75, -1.98], "As30": [2.1, 3.71, -0.57], "As45": [-0.64, 3.6, 2.37], "Ga54": [0.78, 2.09, 3.75], "As15": [-0.71, -2.43, -3.56], "Ga24": [0.66, -3.84, -2.08], "In51": [3.57, -0.72, 3.73]}}, "change of HSE06's formation energy in a cell of twice the area, eV": 0.02, "higher_forms_without_the_electronic_search": {"HSE06": [{"eV_higher": 0.14, "net_spin_moment_mu_B": 0, "new_bonds_angstrom": {"In23–H263": 1.99, "In39–H263": 2.08}}], "r²SCAN": [{"eV_higher": 0.05, "net_spin_moment_mu_B": 0, "new_bonds_angstrom": {"Ga40–H263": 1.64}, "broken_bonds_angstrom": {"Ga40–As47": 3.05}}, {"eV_higher": 0.11, "net_spin_moment_mu_B": 0, "new_bonds_angstrom": {"Ga22–H263": 1.63}, "broken_bonds_angstrom": {"As13–Ga22": 3.45}}, {"eV_higher": 0.14, "net_spin_moment_mu_B": 0, "new_bonds_angstrom": {"In23–H263": 1.98, "In39–H263": 2.05}}, {"eV_higher": 0.79, "net_spin_moment_mu_B": 0, "new_bonds_angstrom": {"As31–H263": 1.63}}]}}], "agreement_of_the_functionals": {"formation_energies_of_one_sign": "3 of 3"}, "run_times": ["r²SCAN relaxation in our DFT code (262 atoms): 176 s on 16 vCPUs (AMD EPYC).", "search of the defect's forms with the learned potential PET-MAD, 2 runs (263 atoms): 479 to 491 s each on 16 vCPUs (AMD EPYC).", "r²SCAN single point with a search for lower states in our DFT code (262 atoms): 114 s on 32 vCPUs (AMD EPYC).", "r²SCAN rough single points on the proposed forms in our DFT code, 5 runs (263 atoms): 198 to 646 s each on 16 vCPUs (AMD EPYC 9755, Intel Xeon 6975P-C, Intel Xeon Platinum 8488C).", "r²SCAN relaxation in our DFT code, 27 runs (263 atoms): 13 to 29 s each on one H100.", "relaxations with a learned potential, and not DFT, 6 runs (263 atoms): 6 to 14 s each on one shared H100.", "r²SCAN single point with a search for lower states in our DFT code, 6 runs (263 atoms): 15 to 19 s each on one H100.", "HSE06 relaxation in our DFT code (262 atoms): 330 s on 32 vCPUs (AMD EPYC).", "HSE06 single point with a search for lower states in our DFT code (262 atoms): 55 s on one H200.", "HSE06 relaxation in our DFT code, 10 runs (263 to 525 atoms): 22 to 157 s each on one H100.", "HSE06 single point with a search for lower states in our DFT code, 4 runs (263 atoms): 54 to 59 s each on one H100.", "HISS single point with a search for lower states in our DFT code, 4 runs (262 to 263 atoms): 69 to 75 s each on one H100.", "TASK single point with a search for lower states in our DFT code, 3 runs (263 atoms): 15 to 21 s each on one H100.", "TASK single point with a search for lower states in our DFT code (262 atoms): 143 s on 32 vCPUs (AMD EPYC).", "HSE06 relaxation in our DFT code (524 atoms): 81 s on one H200."]}